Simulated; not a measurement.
{"film": "amorphous In–Ga–Zn oxide (In:Ga:Zn = 2:3:1)", "defect": "one H in an oxygen vacancy", "method": "Plane-wave PAW DFT in VASP 6.6.1, with the potentials In_d, Ga_d_GW, Zn, O and H, at 450 eV, in a periodic amorphous cell of about 72 metal atoms, made self-consistent at the one k-point (¼, ¼, ¼). Each run begins with a rough one in PBEsol, which in a charged cell gives a BRMIX warning, as it starts from neutral atoms. Every run is a single point at a structure that r²SCAN relaxed in our DFT code, in a cell that a learned potential had quenched. A defect's structure is a minimum from a search about one site. It needn't be the lowest there, nor its charge the stable one. The cell has one defect for about 100 O, and a uniform background cancels any charge. Its O are matched to the perfect film's by the least movement, which also names any vacant site, and a distance from the defect is from the nearest of that site and its H. r²SCAN and LAK are meta-GGAs, and HSE06 is a screened hybrid. A hyperfine coupling, as ESR or ENDOR sees it, is between the cell's one unpaired electron and a nucleus, with the atoms at rest, scalar relativity and no spin–orbit coupling. It has an isotropic (Fermi contact) part and a dipolar one, and its principal values include both. The core's polarisation is included for O, and left out for the metals. The nuclear g-factors are 5.586 for ¹H, −0.758 for ¹⁷O, 1.231 for ¹¹⁵In, 1.344 for ⁶⁹Ga and 0.350 for ⁶⁷Zn, from PySCF's table. An atom's spin is that within its own sphere, so the atoms' spins add up to less than one, and H's small sphere holds only about 37% of a neutral H atom's. The spread is the share of the atoms over which the spin lies, by the participation ratio of their spins' sizes. The pattern's standard deviation is that in field of all the ESR lines together, resolved splittings included, from the couplings of all the cell's In, Ga and H, taken as those isotopes, over all directions, at a g of 2 and in a much greater field. It isn't one line's width, and where one nucleus gives most of it, ESR may see separate lines. In, Ga and Zn count as bonded to O within 2.65, 2.35 and 2.5 Å, and to H within 2.45, 2.2 and 2.25, and H to O within 1.3.", "film's_making": "The film is modelled by 8 cubic, periodic and stoichiometric cells of 174 atoms, with no surface and no hydrogen of their own. A learned potential cooled each from a melt, at 10 K/ps from 1,900 to 700 K, at no pressure. r²SCAN relaxed the cells to zero pressure, though a cube keeps a shear stress of about 1 GPa, and aged them: it put a vacancy (neutral, and +2) or a proton at each O, or a hydride beside each metal atom, relaxed, undid that and relaxed again, and kept any form that was over 0.04 eV lower with no O–O or metal–metal bond. A wider search can still find lower ones. A sputtered or ALD film isn't made so, and its structure may differ.", "known_errors": "Such a form is almost never the stable one, and many sites have none. Of about 2,100, 99% lay over the mean of the two neighbouring charges in HSE06, and a neutral H atom by 1.7 to 3.2 eV. In eight small radicals in r²SCAN, each element's largest principal values were on average within 3% of those of PySCF with all electrons. In another, whose spin lies in a p orbital of O, r²SCAN's isotropic part there was 50% too large, and HSE06's 4%. At a Zn with spin in its d shell, the core's term that is left out can exceed the isotropic coupling. In six defects' cells in r²SCAN, four k-points moved the largest isotropic coupling by at most 3%, though in three the gap closed, so a larger cell, which wasn't tried, might not hold the electron so. LAK's and HSE06's values are at r²SCAN's structure, and would differ at their own. No second code has repeated a film.", "lab_check": "Against the largest principal values at ten nuclei, of interstitial Zn in ZnSe, H in CaF₂, muonium in MgO and the radicals ZnH, GaO and InO, HSE06's median miss was 5%, with eight within 30%, which passes our bars of 15% and three quarters. r²SCAN's was 5%, and LAK's 6%. But the only Ga and In among them, in GaO and InO, were 46 and 68% too small in HSE06, 30 and 44% in r²SCAN, and 10 and 12% in LAK. We found no measured coupling of a vacancy, or in a film.", "series": "Hyperfine couplings: single H atoms in oxygen vacancies in amorphous In–Ga–Zn oxide (In:Ga:Zn = 2:3:1)", "cell": {"name": "cell 2, site 158", "atoms_with_no_defect": "In24 Ga36 Zn12 O102", "side_Å": 12.98, "film's_density_g/cm³": 5.81}, "charge": "0", "hydrogen_is": "H on metal", "metals_about_the_vacant_site_in_the_perfect_film": "In2Ga", "about_this_form": ["The perfect film here is a lower form of the cell, to which the search for this defect led."], "electrons": "one more than O²⁻, OH⁻, H⁻ and H₂ need", "spin's_spread": {"r²SCAN": 0.046, "LAK": 0.045, "HSE06": 0.041}, "atom_with_the_most_spin_in_its_sphere": {"r²SCAN": "Ga 43", "LAK": "Ga 43", "HSE06": "In 1"}, "nuclei,_which_are_any_H_and_the_atoms_with_the_most_spin_or_contact_density": [{"nucleus": "¹H of atom 173", "neighbours_(and_how_many_O_each_metal_has)": "Zn at 1.73 Å (4 O), In at 1.84 Å (5 O); nearest O at 2.42 and 2.50 Å", "spin_in_s,_p_and_d": {"r²SCAN": "0.011 0.000 0.000", "LAK": "0.010 0.000 0.000", "HSE06": "0.008 0.000 0.000"}, "isotropic_coupling_MHz": {"r²SCAN": 42.7, "LAK": 38.2, "HSE06": 32.6}, "principal_values_MHz": {"r²SCAN": [39.9, 40.8, 47.5], "LAK": [35.4, 36.4, 43.0], "HSE06": [29.5, 30.4, 37.9]}}, {"nucleus": "⁶⁹Ga of atom 43", "neighbours": "O at 1.81, 1.85 and 1.85 Å; nearest metal In at 2.97 Å", "from_the_defect_Å": 1.63, "in_the_perfect_film": "O at 1.80, 1.81, 1.85 and 1.89 Å; nearest metal In at 3.01 Å", "moved_from_there_Å": 0.24, "spin_in_s,_p_and_d": {"r²SCAN": "0.050 0.077 0.017", "LAK": "0.051 0.076 0.016", "HSE06": "0.051 0.080 0.018"}, "isotropic_coupling_MHz": {"r²SCAN": 950, "LAK": 963, "HSE06": 940}, "principal_values_MHz": {"r²SCAN": [892, 898, 1060], "LAK": [901, 907, 1082], "HSE06": [880, 886, 1053]}}, {"nucleus": "¹¹⁵In of atom 1", "neighbours": "O at 2.08, 2.17, 2.19, 2.27 and 2.47 Å; nearest metal Ga at 2.97 Å", "from_the_defect_Å": 1.94, "in_the_perfect_film": "O at 2.06, 2.07, 2.19, 2.24, 2.27 and 2.38 Å; nearest metal Ga at 3.01 Å", "moved_from_there_Å": 0.18, "spin_in_s,_p_and_d": {"r²SCAN": "0.063 0.058 0.015", "LAK": "0.065 0.064 0.013", "HSE06": "0.074 0.060 0.016"}, "isotropic_coupling_MHz": {"r²SCAN": 1917, "LAK": 1852, "HSE06": 2050}, "principal_values_MHz": {"r²SCAN": [1844, 1849, 2057], "LAK": [1775, 1777, 2003], "HSE06": [1972, 1975, 2204]}}, {"nucleus": "¹⁷O of atom 133", "neighbours_(and_how_many_O_each_metal_has)": "Ga at 1.81 Å (3 O), Ga at 2.08 Å (5 O), In at 2.12 Å (5 O)", "from_the_defect_Å": 2.86, "in_the_perfect_film": "Ga at 1.80 Å (4 O), In at 2.11 Å (5 O), Ga at 2.12 Å (5 O)", "moved_from_there_Å": 0.24, "spin_in_s,_p_and_d": {"r²SCAN": "0.006 0.087 0.000", "LAK": "0.006 0.092 0.000", "HSE06": "0.006 0.083 0.000"}, "isotropic_coupling_MHz": {"r²SCAN": -50.2, "LAK": -54.8, "HSE06": -47.3}, "principal_values_MHz": {"r²SCAN": [-32.4, -33.0, -85.2], "LAK": [-37.4, -38.1, -88.8], "HSE06": [-30.2, -30.7, -81.1]}}, {"nucleus": "¹⁷O of atom 78", "neighbours_(and_how_many_O_each_metal_has)": "Ga at 1.99 Å (5 O), Ga at 2.01 Å (6 O), In at 2.17 Å (5 O), In at 2.49 Å (6 O)", "from_the_defect_Å": 2.28, "in_the_perfect_film": "Ga at 1.93 Å (6 O), Ga at 1.97 Å (5 O), In at 2.16 Å (5 O), In at 2.24 Å (6 O)", "moved_from_there_Å": 0.3, "spin_in_s,_p_and_d": {"r²SCAN": "0.006 0.074 0.000", "LAK": "0.006 0.078 0.000", "HSE06": "0.006 0.074 0.000"}, "isotropic_coupling_MHz": {"r²SCAN": -53.3, "LAK": -56.0, "HSE06": -52.1}, "principal_values_MHz": {"r²SCAN": [-38.8, -39.1, -81.9], "LAK": [-41.9, -42.5, -83.6], "HSE06": [-37.5, -37.7, -81.0]}}, {"nucleus": "⁶⁷Zn of atom 65", "neighbours": "O at 1.96, 2.06, 2.12 and 2.22 Å; H at 1.73 Å; nearest metal In at 2.87 Å", "from_the_defect_Å": 1.73, "in_the_perfect_film": "O at 1.94, 1.97, 2.04 and 2.17 Å; nearest metal In at 2.91 Å", "moved_from_there_Å": 0.17, "spin_in_s,_p_and_d": {"r²SCAN": "0.002 0.002 0.003", "LAK": "0.002 0.002 0.002", "HSE06": "0.002 0.002 0.002"}, "isotropic_coupling_MHz": {"r²SCAN": 8.5, "LAK": 8.5, "HSE06": 7.6}, "principal_values_MHz": {"r²SCAN": [7.5, 8.1, 9.9], "LAK": [7.6, 8.0, 9.8], "HSE06": [6.9, 7.2, 8.7]}}, {"nucleus": "⁶⁹Ga of atom 34", "neighbours": "O at 1.80, 1.84, 1.87 and 1.90 Å; nearest metal In at 3.04 Å", "from_the_defect_Å": 4.0, "in_the_perfect_film": "O at 1.78, 1.84, 1.85 and 1.89 Å; nearest metal In at 3.00 Å", "moved_from_there_Å": 0.19, "spin_in_s,_p_and_d": {"r²SCAN": "0.002 0.002 0.001", "LAK": "0.002 0.002 0.001", "HSE06": "0.002 0.002 0.001"}, "isotropic_coupling_MHz": {"r²SCAN": 45.6, "LAK": 43.9, "HSE06": 40.1}, "principal_values_MHz": {"r²SCAN": [43.7, 43.9, 49.1], "LAK": [41.8, 42.0, 47.8], "HSE06": [38.3, 38.5, 43.5]}}], "ESR_pattern's_standard_deviation_mT": {"whole": {"r²SCAN": 200.6, "LAK": 194.2, "HSE06": 214.0}, "without_the_nucleus_that_adds_most": {"r²SCAN": 38.4, "LAK": 38.8, "HSE06": 37.8}}, "run_times": ["r²SCAN single point with spin, and hyperfine couplings, in VASP (174 atoms): 2,333 s on 16 vCPUs (AMD EPYC).", "LAK single point with spin, and hyperfine couplings, in VASP (174 atoms): 1,726 s on 16 vCPUs (AMD EPYC).", "HSE06 single point with spin, and hyperfine couplings, in VASP (174 atoms): 2,975 s on 32 vCPUs (AMD EPYC)."]}